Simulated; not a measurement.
{"formula": "GaSb", "space_group": "P6_3mc", "property": "relaxed structure and formation energy", "method": {"name": "r²SCAN+rVV10", "program": "dft", "known_error": "On compounds with a large volume per atom in our tests, it missed measured formation enthalpies by 0.06 eV per atom and volumes by 1.7% on average. Its competing phases and elements may have used one too. Put on one zero, their energies agreed within 0.13 meV per atom in nine of ten, but about one magnetic run in fifty ended in another state."}, "notes": ["A learned potential took the relaxation's first steps, and DFT finished it. No distortion of lower symmetry was looked for, except any that an order of spins or orbitals brings, so the crystal may be unstable against one.", "The values with spin–orbit coupling rest on a further run, with no atom moved. All the others leave it out.", "The hull is built from a list of measured and predicted phases of these elements, in the same method. Most of those were relaxed by a learned potential and then loosely by DFT, which in a few left the potential's cell as it was.", "The formation energy is relative to α-Ga and rhombohedral Sb.", "The relaxed crystal is itself among the listed phases, one from the Materials Project.", "Its two gaps alone don't show whether spin–orbit coupling has inverted the bands.", "With spin–orbit coupling a gap in r²SCAN+rVV10 is usually too narrow, unless the bands are inverted, so it needn't be nearer the real one than the gap without."], "caution": "Some of these results are doubtful; see the notes after them.", "structure": {"cell": {"a": 4.301, "c": 7.094}, "sites": [["Ga", "2b", "1/3", "2/3", 0], ["Sb", "2b", "1/3", "2/3", 0.3737]], "relaxed_in": "r²SCAN+rVV10", "before_relaxation": {"source": "a calculated one from the Materials Project", "space_group": "P6_3mc", "cell": {"a": 4.321, "c": 7.133}, "sites": [["Ga", "2b", "1/3", "2/3", 0], ["Sb", "2b", "1/3", "2/3", 0.3735]]}}, "values": {"formation_energy_eV_per_atom": -0.195, "energy_above_hull_meV_per_atom": 12, "cohesive_energy_eV_per_atom": 3.11, "band_gap_eV": 0.42, "gap_is_direct": true, "least_direct_gap_eV": 0.42, "density_g_per_cm3": 5.6, "volume_Å3_per_atom": 28.41, "magnetic_order": "none", "formation_energy_with_spin_orbit_eV_per_atom": -0.193, "band_gap_with_spin_orbit_eV": 0.19, "least_direct_gap_with_spin_orbit_eV": 0.19, "dimensions_of_bonding": 3, "is_polar": true, "nearest_neighbours_Å": {"Ga–Sb": 2.64}, "neighbours": {"Ga": "4 Sb (3 at 2.64 and 1 at 2.65 Å) [tetrahedron]", "Sb": "4 Ga (3 at 2.64 and 1 at 2.65 Å) [tetrahedron]"}, "lowest_mixture_of_other_formulas": [{"formula": "Ga", "share_of_atoms": 0.5}, {"formula": "Sb", "share_of_atoms": 0.5}], "energy_above_that_mixture_meV_per_atom": -195}, "measured": ["Measured on GaSb (P63mc): band gap 0.84 eV (nanostructure, monochromated valence EELS onset).", "Measured on GaSb (F-43m): cohesive energy 587 kJ/mol, or 3.04 eV per atom (heats of formation).", "Measured on GaSb (F-43m): cohesive energy 2.96 eV per atom (heats of formation).", "Measured on GaSb (F-43m): density 5.6137 g/cm³ (single crystal, 298 K).", "Measured on GaSb (F-43m): formation enthalpy -41.9 kJ/mol.", "Measured on GaSb (zincblende, F-43m): formation enthalpy -43.9 kJ/mol (300 K).", "Measured on GaSb (F-43m): formation enthalpy -41.8 kJ/mol, or -0.217 eV/atom (298 K)."], "notes_on_the_results": {"notes": ["With a gap as narrow as this crystal's, r²SCAN+rVV10 can put the wrong valley lowest, as it does in Ge.", "The crystal lies 12 meV per atom above another structure of this formula, one from the Materials Project in space group F-43m. That structure has a formation energy of −0.206 eV per atom and 28.4 Å³ per atom, and is listed with 2 atoms in its primitive cell. On its own mesh of k-points, that structure's gap is 0.5 eV in r²SCAN+rVV10 (a full calculation, which looks between those k-points, may find it up to 1 eV narrower, or closed). The Materials Project or the COD lists a sample in that space group.", "No moments survive from a start with parallel spins.", "The band gap is direct, at Γ.", "In r²SCAN+rVV10, a gap as narrow as this crystal's is often half the real one, or less."]}, "run_times": {"relaxation_and_ground_state": ["The learned potential PET-MAD, first guess at the structure, which DFT may not use (4 atoms): 10 s on 4 vCPUs (AMD EPYC).", "r²SCAN+rVV10 single point, 3 runs (4 atoms): from 5 s (108 k-points, spin-polarised) to 7 s (486 k-points) on 4 vCPUs, summing to 18 s.", "r²SCAN+rVV10 relaxation (4 atoms, 196 k-points, 5 steps): 10 s on 4 vCPUs (Intel Xeon).", "r²SCAN+rVV10 single point with band energies, 2 runs (4 atoms, 245 k-points): 8 s (bands at 15 k-points) and 13 s (bands at 112 k-points) on 4 vCPUs (Intel Xeon).", "r²SCAN+rVV10+SOC single point with band energies (4 atoms, 144 k-points, bands at 9 k-points): 12 s on 4 vCPUs (Intel Xeon).", "r²SCAN+rVV10+SOC single point with band energies (4 atoms, 144 k-points, with a search for the band edges over many further k-points): 6 s on 16 vCPUs (AMD EPYC).", "Together these used 6.3 vCPU-minutes."]}}